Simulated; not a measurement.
{"series": "Ions by the loss of Cl from ZrClₙ, in the gas", "what_changes": "the number of Cl ligands, n", "about": "These values are gathered from the members' own records, and the series may have further members that aren't given here. A pair of members is compared in the methods that have both. The methods disagree on it if two put it in opposite orders, each by more than any stated margin, and it's otherwise too close to tell if one is within that margin. Signs are counted likewise. A percentage is null where the mean size is within the margin. Agreement between methods doesn't show that they're right.", "quantities": [{"quantity": "the threshold at 0 K of dissociative attachment, with the electron on what is lost, in eV", "methods_and_checks": ["A threshold is the least energy that an electron has to bring for the parts at rest, with no barrier or resonance calculated, and a negative one means that the step gives out energy. Single points in PySCF, in a triple-zeta basis with diffuse functions (quadruple zeta for CCSD(T)), on ωB97X-D3(BJ) structures, with a shared spin–orbit shift and, unless the value is vertical, zero-point energy. A member may never have been made. Each ion has the lowest form that any start reached. Other isomers weren't searched for, and may lie lower. Thresholds of attachment aren't checked against measurements."], "members": [{"member": "e⁻ + ZrCl → Zr + Cl⁻", "note": "The doublet of ZrCl lies too close to its quartet to be sure of its spin. One determinant may give only part of the spin–orbit lowering of the free Zr, so thresholds that produce it may be too high.", "ωB97M-V": 1.05, "PBE0-D3(BJ)": 1.49, "r²SCAN-D4": 1.52, "B2GP-PLYP-D3(BJ)": 1.11, "CCSD(T)": 0.96}, {"member": "e⁻ + ZrCl2 → ZrCl + Cl⁻", "note": "The doublet of ZrCl lies too close to its quartet to be sure of its spin.", "ωB97M-V": 1.77, "PBE0-D3(BJ)": 1.74, "r²SCAN-D4": 1.72, "B2GP-PLYP-D3(BJ)": 1.94, "CCSD(T)": 1.92}, {"member": "e⁻ + ZrCl3 → ZrCl2 + Cl⁻", "ωB97M-V": 1.68, "PBE0-D3(BJ)": 1.69, "r²SCAN-D4": 1.72, "B2GP-PLYP-D3(BJ)": 1.78, "CCSD(T)": 1.76}, {"member": "e⁻ + ZrCl4 → ZrCl3 + Cl⁻", "ωB97M-V": 1.27, "PBE0-D3(BJ)": 1.34, "r²SCAN-D4": 1.37, "B2GP-PLYP-D3(BJ)": 1.43, "CCSD(T)": 1.36}], "agreement": {"margin": 0.05, "all methods": {"on_each_member's_sign": {"agree": 4, "disagree": 0}, "on_each_pair's_order": {"agree": 4, "disagree": 1, "too_close_to_tell": 1}}, "PBE0-D3(BJ) against ωB97M-V": {"on_each_member's_sign": {"agree": 4, "disagree": 0}, "on_each_pair's_order": {"agree": 4, "disagree": 1, "too_close_to_tell": 1}, "mean_difference": 0.122, "mean_absolute_difference_as_percent_of_the_mean_size": 9.5, "mean_absolute_difference_in_changes_between_members_as_percent_of_their_mean_size": 57.2}, "r²SCAN-D4 against ωB97M-V": {"on_each_member's_sign": {"agree": 4, "disagree": 0}, "on_each_pair's_order": {"agree": 4, "disagree": 1, "too_close_to_tell": 1}, "mean_difference": 0.14, "mean_absolute_difference_as_percent_of_the_mean_size": 11.4, "mean_absolute_difference_in_changes_between_members_as_percent_of_their_mean_size": 63.0}, "B2GP-PLYP-D3(BJ) against ωB97M-V": {"on_each_member's_sign": {"agree": 4, "disagree": 0}, "on_each_pair's_order": {"agree": 6, "disagree": 0}, "mean_difference": 0.122, "mean_absolute_difference_as_percent_of_the_mean_size": 8.5, "mean_absolute_difference_in_changes_between_members_as_percent_of_their_mean_size": 15.2}, "CCSD(T) against ωB97M-V": {"on_each_member's_sign": {"agree": 4, "disagree": 0}, "on_each_pair's_order": {"agree": 6, "disagree": 0}, "mean_difference": 0.0575, "mean_absolute_difference_as_percent_of_the_mean_size": 7.1, "mean_absolute_difference_in_changes_between_members_as_percent_of_their_mean_size": 28.4}}}, {"quantity": "the threshold at 0 K of dissociative ionisation, in eV", "methods_and_checks": ["A threshold is the least energy that an electron has to bring for the parts at rest, with no barrier or resonance calculated, and a negative one means that the step gives out energy. Single points in PySCF, in a triple-zeta basis with diffuse functions (quadruple zeta for CCSD(T)), on ωB97X-D3(BJ) structures, with a shared spin–orbit shift and, unless the value is vertical, zero-point energy. A member may never have been made. Each ion has the lowest form that any start reached. Other isomers weren't searched for, and may lie lower. The check that follows covers only the members that are marked as within it. On 16 measured thresholds of dissociative ionisation (of halomethanes, three hydrides and three carbonyls), ωB97M-V is off by a mean of 0.25 eV (2.1%), which passes the limit of 3% that was set beforehand, as do its trends."], "members": [{"member": "e⁻ + ZrCl → Zr⁺ + Cl + 2 e⁻", "note": "The doublet of ZrCl lies too close to its quartet to be sure of its spin. One determinant may give only part of the spin–orbit lowering of the free Zr⁺, so thresholds that produce it may be too high.", "ωB97M-V": 11.2, "PBE0-D3(BJ)": 11.33, "r²SCAN-D4": 11.45, "B2GP-PLYP-D3(BJ)": 11.14, "CCSD(T)": 11.11}, {"member": "e⁻ + ZrCl2 → ZrCl⁺ + Cl + 2 e⁻", "ωB97M-V": 11.88, "PBE0-D3(BJ)": 11.89, "r²SCAN-D4": 11.95, "B2GP-PLYP-D3(BJ)": 11.9, "CCSD(T)": 11.92}, {"member": "e⁻ + ZrCl3 → ZrCl2⁺ + Cl + 2 e⁻", "ωB97M-V": 12.47, "PBE0-D3(BJ)": 12.44, "r²SCAN-D4": 12.49, "B2GP-PLYP-D3(BJ)": 12.52, "CCSD(T)": 12.54}, {"member": "e⁻ + ZrCl4 → ZrCl3⁺ + Cl + 2 e⁻", "ωB97M-V": 12.74, "PBE0-D3(BJ)": 12.68, "r²SCAN-D4": 12.72, "B2GP-PLYP-D3(BJ)": 12.76, "CCSD(T)": 12.77}], "agreement": {"margin": 0.05, "all methods": {"on_each_member's_sign": {"agree": 4, "disagree": 0}, "on_each_pair's_order": {"agree": 6, "disagree": 0}}, "PBE0-D3(BJ) against ωB97M-V": {"on_each_member's_sign": {"agree": 4, "disagree": 0}, "on_each_pair's_order": {"agree": 6, "disagree": 0}, "mean_difference": 0.0125, "mean_absolute_difference_as_percent_of_the_mean_size": 0.5, "mean_absolute_difference_in_changes_between_members_as_percent_of_their_mean_size": 11.7}, "r²SCAN-D4 against ωB97M-V": {"on_each_member's_sign": {"agree": 4, "disagree": 0}, "on_each_pair's_order": {"agree": 6, "disagree": 0}, "mean_difference": 0.08, "mean_absolute_difference_as_percent_of_the_mean_size": 0.7, "mean_absolute_difference_in_changes_between_members_as_percent_of_their_mean_size": 16.5}, "B2GP-PLYP-D3(BJ) against ωB97M-V": {"on_each_member's_sign": {"agree": 4, "disagree": 0}, "on_each_pair's_order": {"agree": 6, "disagree": 0}, "mean_difference": 0.0075, "mean_absolute_difference_as_percent_of_the_mean_size": 0.3, "mean_absolute_difference_in_changes_between_members_as_percent_of_their_mean_size": 6.3}, "CCSD(T) against ωB97M-V": {"on_each_member's_sign": {"agree": 4, "disagree": 0}, "on_each_pair's_order": {"agree": 6, "disagree": 0}, "mean_difference": 0.0125, "mean_absolute_difference_as_percent_of_the_mean_size": 0.5, "mean_absolute_difference_in_changes_between_members_as_percent_of_their_mean_size": 9.4}}}, {"quantity": "the threshold at 0 K of dissociative attachment, with the electron on what remains, in eV", "methods_and_checks": ["A threshold is the least energy that an electron has to bring for the parts at rest, with no barrier or resonance calculated, and a negative one means that the step gives out energy. Single points in PySCF, in a triple-zeta basis with diffuse functions (quadruple zeta for CCSD(T)), on ωB97X-D3(BJ) structures, with a shared spin–orbit shift and, unless the value is vertical, zero-point energy. A member may never have been made. Each ion has the lowest form that any start reached. Other isomers weren't searched for, and may lie lower. Thresholds of attachment aren't checked against measurements."], "members": [{"member": "e⁻ + ZrCl → Zr⁻ + Cl", "note": "The doublet of ZrCl lies too close to its quartet to be sure of its spin. One determinant may give only part of the spin–orbit lowering of the free Zr⁻, so thresholds that produce it may be too high.", "ωB97M-V": 4.35, "PBE0-D3(BJ)": 4.4, "r²SCAN-D4": 4.42, "B2GP-PLYP-D3(BJ)": 4.43, "CCSD(T)": 4.17}, {"member": "e⁻ + ZrCl2 → ZrCl⁻ + Cl", "note": "In the reference determinant of B2GP-PLYP-D3(BJ), ZrCl⁻ is a mixture of spins (⟨S²⟩ is 2.22, against 2.00 for a pure triplet), which makes B2GP-PLYP-D3(BJ) less sure.", "ωB97M-V": 4.23, "PBE0-D3(BJ)": 4.32, "r²SCAN-D4": 4.39, "B2GP-PLYP-D3(BJ)": 4.37, "CCSD(T)": 4.15}, {"member": "e⁻ + ZrCl3 → ZrCl2⁻ + Cl", "ωB97M-V": 3.72, "PBE0-D3(BJ)": 3.95, "r²SCAN-D4": 3.96, "B2GP-PLYP-D3(BJ)": 3.82, "CCSD(T)": 3.7}, {"member": "e⁻ + ZrCl4 → ZrCl3⁻ + Cl", "note": "The methods disagree on the spin of ZrCl3⁻: the triplet is lower in PBE0-D3(BJ), by up to 0.02 eV. The relaxed ZrCl3⁻ is taken as the singlet in every method. In the reference determinant of B2GP-PLYP-D3(BJ), ZrCl3⁻ is a mixture of spins (⟨S²⟩ is 0.62, against 0.00 for a pure singlet), which makes B2GP-PLYP-D3(BJ) less sure.", "ωB97M-V": 3.44, "PBE0-D3(BJ)": 3.57, "r²SCAN-D4": 3.66, "B2GP-PLYP-D3(BJ)": 3.63, "CCSD(T)": 3.43}], "agreement": {"margin": 0.05, "all methods": {"on_each_member's_sign": {"agree": 4, "disagree": 0}, "on_each_pair's_order": {"agree": 5, "disagree": 0, "too_close_to_tell": 1}}, "PBE0-D3(BJ) against ωB97M-V": {"on_each_member's_sign": {"agree": 4, "disagree": 0}, "on_each_pair's_order": {"agree": 6, "disagree": 0}, "mean_difference": 0.125, "mean_absolute_difference_as_percent_of_the_mean_size": 3.2, "mean_absolute_difference_in_changes_between_members_as_percent_of_their_mean_size": 17.9}, "r²SCAN-D4 against ωB97M-V": {"on_each_member's_sign": {"agree": 4, "disagree": 0}, "on_each_pair's_order": {"agree": 5, "disagree": 0, "too_close_to_tell": 1}, "mean_difference": 0.172, "mean_absolute_difference_as_percent_of_the_mean_size": 4.4, "mean_absolute_difference_in_changes_between_members_as_percent_of_their_mean_size": 17.6}, "B2GP-PLYP-D3(BJ) against ωB97M-V": {"on_each_member's_sign": {"agree": 4, "disagree": 0}, "on_each_pair's_order": {"agree": 6, "disagree": 0}, "mean_difference": 0.127, "mean_absolute_difference_as_percent_of_the_mean_size": 3.2, "mean_absolute_difference_in_changes_between_members_as_percent_of_their_mean_size": 11.4}, "CCSD(T) against ωB97M-V": {"on_each_member's_sign": {"agree": 4, "disagree": 0}, "on_each_pair's_order": {"agree": 5, "disagree": 0, "too_close_to_tell": 1}, "mean_difference": -0.0725, "mean_absolute_difference_as_percent_of_the_mean_size": 1.8, "mean_absolute_difference_in_changes_between_members_as_percent_of_their_mean_size": 17.6}}}]}